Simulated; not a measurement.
{"formula": "Tl2AgF8", "space_group": "C2/m", "property": "a calculation that gave no result", "of": {"calculation": "magnetocrystalline anisotropy", "settings": {"functional": "r2SCAN", "self-consistent": false}}, "method": {"name": "magnetocrystalline anisotropy, for the crystal as relaxed in r²SCAN", "program": "dft"}, "notes": ["The remaining notes are on the crystal's structure and ground state.", "r²SCAN can choose the wrong magnetic order, or give one to a crystal that really has none."], "caution": "The crystal's structure or ground state is in some doubt; see the notes after the results.", "structure": {"cell": {"a": 9.355, "b": 6.802, "c": 5.157, "beta": 102.03}, "sites": [["Tl", "4i", 0.3206, 0, 0.5636], ["Ag", "2a", 0, 0, 0], ["F", "4i", 0.124, 0, 0.7217], ["F", "4i", 0.445, 0, 0.2446], ["F", "8j", 0.1681, 0.2002, 0.2685]], "relaxed_in": "r²SCAN", "starting_structure": "a calculated one from the Alexandria database"}, "ground_state": {"method": "r²SCAN", "program": "dft", "energy_above_hull_meV_per_atom": 38, "magnetic_order": "antiferromagnetic"}, "notes_on_the_results": {"notes": ["The anisotropy is not settled, since second variation couldn't be solved, and self-consistent runs alone aren't made for an order of so low a symmetry. The finest k-mesh has 48 points, with a smearing of 0.05 eV.", "The remaining notes are on the crystal's structure and ground state.", "Without a U, the gap in r²SCAN of a compound with moments on an open d shell can be several times too narrow."]}, "run_times": {"this_calculation": ["r²SCAN single point with force-theorem magnetic anisotropy, stopped by an error (22 atoms, 48 k-points, spin-polarised): 53 s on 16 vCPUs (Intel Xeon).", "r²SCAN single point (22 atoms, 48 k-points, spin-polarised): 19 s on 16 vCPUs (Intel Xeon).", "pymatgen, Ewald sums of magnetic dipoles: 1 s on 4 vCPUs (AMD EPYC).", "Together these used 19 vCPU-minutes."]}}